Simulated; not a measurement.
{"formula": "CdBe2Se3", "space_group": "Fdd2", "property": "Seebeck coefficient against doping and temperature", "of": {"carriers": "holes"}, "method": {"name": "Boltzmann equation at a constant relaxation time, on r²SCAN's bands with spin–orbit coupling", "program": "The DFT code and BoltzTraP2 26.3.1", "known_error": "In our only tests with gaps over 1 eV in r²SCAN, on three oxides and TiCoSb, whose gaps reach 2.2 eV, it fell short of all 14 measured coefficients, typically by a third. Our checks add no k-points between the lines that a note describes, so a value can occasionally be off by several times what they show, above all where many bands cross near an edge, as in a supercell."}, "notes": ["Each mass is that of one parabolic band with as many holes and the same conductivity or Seebeck coefficient.", "The values without an axis are for grains of all orientations side by side.", "While one sign of carrier conducts, the coefficient depends on how the relaxation time changes with energy, and not on its length. The second set of values has scattering in proportion to the density of states, which in doped crystals missed measurements by more, nearly always falling short, and sometimes had the wrong sign.", "The highest power factor is sought among the dopings of 10¹⁷ to 10²¹ per cm³ that give the coefficient the carriers' own sign, and leave the Fermi level within 0.5 eV of the gap.", "Doping only moves the Fermi level in the static crystal's bands, which is crude at 10²¹ per cm³. Phonon drag and polarons are left out, and whether the crystal can be so doped or so heated isn't calculated.", "The remaining notes are on the crystal's structure and ground state.", "The gap in r²SCAN is typically 20 to 30% too narrow, by our tests."], "values": {"net_doping_per_cm3": [1e+18, 1e+19, 1e+20, 1e+21], "seebeck_coefficient_microvolt_per_K": {"300 K": [466, 278, 136, 43], "600 K": [602, 405, 224, 83], "900 K": [670, 472, 281, 116]}, "seebeck_coefficient_with_scattering_by_density_of_states_microvolt_per_K": {"300 K": [371, 183, 57, 9], "600 K": [496, 301, 129, 23], "900 K": [571, 374, 187, 44]}, "seebeck_coefficient_by_axis_microvolt_per_K": {"a": {"300 K": [450, 262, 126, 45], "600 K": [592, 396, 218, 79], "900 K": [663, 466, 275, 107]}, "b": {"300 K": [500, 310, 148, 34], "600 K": [608, 411, 221, 80], "900 K": [671, 473, 280, 123]}, "c": {"300 K": [481, 293, 144, 44], "600 K": [613, 417, 232, 88], "900 K": [680, 482, 289, 122]}}, "conductivity_over_relaxation_time_1e18_per_ohm_m_s": {"300 K": [0.041, 0.39, 3.3, 23], "600 K": [0.031, 0.31, 2.9, 21], "900 K": [0.025, 0.25, 2.4, 18]}, "conductivity_over_relaxation_time_by_axis_1e18_per_ohm_m_s": {"a": {"300 K": [0.07, 0.66, 4.9, 34], "600 K": [0.047, 0.47, 4.2, 30], "900 K": [0.037, 0.37, 3.5, 26]}, "b": {"300 K": [0.018, 0.18, 1.8, 10], "600 K": [0.016, 0.16, 1.5, 9.9], "900 K": [0.013, 0.13, 1.2, 9.1]}, "c": {"300 K": [0.036, 0.35, 3.3, 24], "600 K": [0.031, 0.3, 2.9, 23], "900 K": [0.026, 0.26, 2.5, 20]}}, "fermi_level_below_the_valence_band_top_eV": {"300 K": [-0.07, -0.01, 0.08, 0.26], "600 K": [-0.22, -0.1, 0.04, 0.24], "900 K": [-0.4, -0.22, -0.03, 0.21]}, "conductivity_mass_in_electron_masses": {"300 K": [0.69, 0.71, 0.85, 1.2], "600 K": [0.9, 0.91, 0.98, 1.4], "900 K": [1.1, 1.1, 1.2, 1.5]}, "seebeck_mass_in_electron_masses": {"300 K": [0.81, 0.85, 1.1, 1.4], "600 K": [1.2, 1.2, 1.3, 1.4], "900 K": [1.3, 1.3, 1.3, 1.4]}, "highest_power_factor_over_relaxation_time_1e10_W_per_m_K2_s": {"300 K": 6.7, "600 K": 18, "900 K": 27}, "doping_at_that_power_factor_per_cm3": {"300 K": 2e+20, "600 K": 3e+20, "900 K": 5e+20}, "seebeck_coefficient_at_that_power_factor_microvolt_per_K": {"300 K": 100, "600 K": 142, "900 K": 160}, "gap_of_these_bands_eV": 2.81}, "structure": {"cell": {"a": 7.817, "b": 23.376, "c": 10.769}, "sites": [["Cd", "16b", 0.0056, 0.172, 0], ["Be", "8a", 0, 0, 0.0007], ["Be", "8a", 0, 0, 0.4989], ["Be", "16b", 0.0016, 0.1649, 0.4972], ["Se", "16b", 0.0033, 0.2635, 0.1389], ["Se", "16b", 0.0268, 0.4243, 0.6218], ["Se", "16b", 0.0283, 0.082, 0.6102]], "relaxed_in": "r²SCAN", "starting_structure": "a calculated one from the Alexandria database"}, "ground_state": {"method": "r²SCAN", "program": "dft", "energy_above_hull_meV_per_atom": 52, "magnetic_order": "none"}, "notes_on_the_results": {"notes": ["The bands have a gap of 2.81 eV, against a gap of 2.91 eV without spin–orbit coupling.", "Within 0.3 eV of their top, the valence bands have maxima at Γ (one valley), at Γ (one valley, 0.07 eV lower) and at the zone-boundary point k = (0, 1, 0) (one valley, 0.14 eV lower). Here k is in the reciprocal axes of the conventional cell. Valleys with a barrier of under 15 meV between them count as one. Where two bands cross, the interpolation can make the crossing look like a valley.", "The sums count the calculated bands' states within 1.2 eV of the band edges, with BoltzTraP2's limit on the Fermi function's argument (fd._FD_XMAX) set to 60. For the second set, our script finds the mean squared velocity at each energy in bins of 0.005 meV, on up to eight randomly shifted k-meshes.", "BoltzTraP2 interpolated the bands from 432 k-points that symmetry leaves distinct, and misses further points near the edges by about 1 meV. The crystal's lattice planes lie up to 11.7 Å apart, so each k-point near a band edge was put on a line of 16 across the zone, at right angles to those planes. As a check, the sums were repeated with lines of half as many, and with a Fourier series that is smoother from one line to the next, each time with other random shifts. That changes the given tables of Seebeck coefficients and conductivities by 2% or less, with a coefficient's size taken as at least 86 μV/K and at most 500."]}, "run_times": {"this_property": ["r²SCAN+SOC single point with band energies, 3 runs (24 atoms, 25 k-points): from 70 s (bands at 68 k-points) to 2.1 min (bands at 26 k-points) on 16 vCPUs, summing to 5.4 min.", "r²SCAN+SOC single point with band energies, 3 runs (24 atoms, 25 k-points, bands at 107 k-points): 3.5 to 4.7 min each on 16 vCPUs (Intel Xeon), summing to 13 min.", "BoltzTraP2, band interpolation and Boltzmann transport, 3 runs (24 atoms, 34 bands): from 55 s (234 irreducible k-points) to 63 s (432 irreducible k-points) on 4 vCPUs (AMD EPYC), summing to 2.9 min.", "BoltzTraP2, band interpolation and search for valleys (24 atoms, 34 bands, 117 irreducible k-points): 2 s on 4 vCPUs (AMD EPYC).", "Together these used 5.0 vCPU-hours."]}}